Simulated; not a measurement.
{"formula": "Rb3LaPu2S6", "space_group": "C2/m", "property": "band gap", "method": {"name": "HSE06, without phonons or spin–orbit coupling", "program": "dft", "known_error": "We have no test on such magnets, and in our tests on four magnetic dioxides of actinides HSE06 missed the measured gap by 0.3 eV on average."}, "notes": ["The least direct gap is taken within one spin.", "Spin–orbit coupling, which is left out, splits a partly filled f shell, and may change this gap markedly.", "Coordinates of k are in the reciprocal axes of the conventional cell.", "The remaining notes are on the crystal's structure and ground state.", "A partly filled 5f shell has several states in r²SCAN, and a calculation can end in one that is up to 0.1 eV per atom above the lowest, with another gap and another ranking of the magnetic orders.", "r²SCAN puts the filled 5f levels of plutonium too high and the empty ones too low, so the real gap may be much wider than r²SCAN's.", "r²SCAN+rVV10 can choose the wrong magnetic order, or give one to a crystal that really has none."], "caution": "The crystal's structure or ground state is in some doubt; see the notes after the results.", "values": {"band_gap_eV": 2.15, "gap_type": "indirect", "valence_top_at": "Γ", "conduction_bottom_at": "zone-boundary point k = (0, 1, 0)", "least_direct_gap_eV": 2.53, "least_direct_gap_at": "Γ", "band_gap_with_spin_orbit_eV": null}, "structure": {"cell": {"a": 7.315, "b": 12.583, "c": 7.96, "beta": 107.81}, "sites": [["Rb", "2a", 0, 0, 0], ["Rb", "4g", 0, 0.3348, 0], ["La", "2d", 0, 0.5, 0.5], ["Pu", "4h", 0, 0.1669, 0.5], ["S", "4i", 0.2251, 0, 0.6965], ["S", "8j", 0.236, 0.3295, 0.6975]], "relaxed_in": "r²SCAN+rVV10", "starting_structure": "a calculated one from the Alexandria database"}, "ground_state": {"method": "r²SCAN+rVV10", "program": "dft", "energy_above_hull_meV_per_atom": 1, "band_gap_eV": 0.74, "band_gap_with_spin_orbit_eV": 0.67, "magnetic_order": "ferromagnetic", "kind_of_order_is_decided_in_this_method": false}, "notes_on_the_results": {"notes": ["Both edges belong to the majority spin.", "HSE06 with spin–orbit coupling isn't set up here for magnets. The change that the coupling makes in r²SCAN+rVV10 would leave a gap of 2.08 eV, but what it does to this partly filled shell there needn't hold in HSE06.", "The remaining notes are on the crystal's structure and ground state.", "The ground state's moments on plutonium are the spins alone, without the orbital moments that spin–orbit coupling brings. The real moments on plutonium, and their order, may be quite different, or they may vanish.", "The magnetic order is undecided, since the lowest states are too close to rank with confidence.", "The gap depends on the order: in r²SCAN+rVV10 and on the same k-points, another state, with opposed spins and no net moment, has a gap that is 0.19 eV wider."]}, "run_times": {"this_property": ["HSE06 single point with band energies, 2 runs (12 atoms, 3×3×3 k-mesh, bands at 5 k-points, spin-polarised): 15 to 16 min each on 16 vCPUs (Intel Xeon).", "PBEsol+U single point, 2 runs (12 atoms, 8 k-points, spin-polarised): 16 to 33 s each on 4 vCPUs (Intel Xeon).", "PBEsol+U search for the lowest filling of the orbitals (12 atoms, 8 k-points, spin-polarised, light settings): 56 s on 4 vCPUs (Intel Xeon).", "Together these used 8.2 vCPU-hours."]}}